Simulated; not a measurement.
{"formula": "Fe2NiB", "space_group": "Pnma", "property": "plasma frequency and Fermi velocity", "method": {"name": "r²SCAN", "program": "The DFT code and BoltzTraP2 26.3.1", "known_error": "In our tests on 28 metals, its plasma frequencies missed the measured ones by 13% in the median and were mostly too high, most of all in the magnets Fe and FeSn, at 1.7 and 2.6 times the measured."}, "notes": ["BoltzTraP2 interpolated the bands from 1485 irreducible k-points. The sums over the Fermi surface are at 300 K, without spin–orbit coupling. The plasma frequency is Drude's, unscreened. All electrons are taken to have one mean free path λ, which isn't calculated. Correlations that make electrons heavier are left out.", "These are the figures of the magnetic order that is given, and can change much with that order.", "The remaining notes are on the crystal's structure and ground state.", "A real form can lie above another if it is made at high pressure or temperature. DFT can also misrank two forms, as r²SCAN puts rutile above anatase, and hcp Co above bcc.", "r²SCAN puts the magnetic metals Cr, Fe and Co too low in energy beside many of their compounds, so one that has been made can seem unstable, most of all where that element is among its competing phases.", "r²SCAN can give a metal moments that are too large, or that the real one lacks, and can choose the wrong order."], "structure": {"cell": {"a": 5.316, "b": 6.586, "c": 4.466}, "sites": [["Fe", "8d", 0.1766, 0.0607, 0.1543], ["Ni", "4c", 0.0257, 0.25, 0.6296], ["B", "4c", 0.3733, 0.25, 0.4585]], "relaxed_in": "r²SCAN", "starting_structure": "a calculated one from the Materials Project"}, "values": {"plasma_frequency_eV": 2.86, "rms_fermi_velocity_1e5_m_per_s": 2.51, "resistivity_times_mean_free_path_1e-16_ohm_m2": 18.5, "lowest_plasma_frequency_eV": 2.63, "highest_plasma_frequency_eV": 3.04, "resistivity_times_mean_free_path_along_best_axis_1e-16_ohm_m2": 17.2, "resistivity_times_mean_free_path_along_worst_axis_1e-16_ohm_m2": 19.9, "spin_polarisation_of_current_percent": 63}, "ground_state": {"method": "r²SCAN", "program": "dft", "energy_above_hull_meV_per_atom": 72, "magnetic_order": "ferromagnetic"}, "notes_on_the_results": {"notes": ["The plasma frequency is 3.04 eV along b, 2.89 along c and 2.63 along a, with a root mean square of 2.86.", "The resistivity times λ is 17.2 × 10⁻¹⁶ Ω m² along c, 18.8 along b and 19.9 along a, with a harmonic mean of 18.5.", "The mean plasma frequency is 2.58 eV for the majority spin and 1.22 eV for the minority spin, which add in squares. In these sums the two spins have 0.16 and 0.33 states per eV and atom, with root-mean-square velocities of 3.99 and 1.30 × 10⁵ m/s. With one relaxation time, the current's spin polarisation is 63%, in favour of the majority spin.", "The remaining notes are on the crystal's structure and ground state.", "Another structure of this formula, one from the Materials Project in space group I-4, lies 11 meV per atom below the crystal."]}, "run_times": {"this_property": ["r²SCAN single point with band energies, 15 runs (16 atoms, 560 k-points, spin-polarised): from 28 s (bands at 96 k-points) to 51 s (bands at 160 k-points) on 16 vCPUs (AMD EPYC), summing to 10 min.", "BoltzTraP2, band interpolation and Boltzmann transport, 4 runs (16 atoms, 19 bands): from 7 s (96 irreducible k-points) to 22 s (1,485 irreducible k-points) on 4 vCPUs (AMD EPYC), summing to 47 s.", "Together these used 2.7 vCPU-hours."]}}